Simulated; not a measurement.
{"formula": "MgZn3O4", "space_group": "Pmn2_1", "property": "point defect", "of": {"defect": "interstitial Zn"}, "method": {"name": "DD-RSH-CAM supercell at one k-point, with the atoms held where r²SCAN left them after a search in PBEsol, and corrected for its size", "program": "VASP 6.6.1, with our DFT code for the band gap and the permittivities, and pydefect 0.10.1 for the correction", "known_error": "This sort of defect wasn't checked systematically, but donors' levels deeper than 0.1 eV were 0.4 eV from measured ones on average, and anion vacancies' 0.2 eV."}, "notes": ["Charges from +2 to 0 were calculated, in a supercell of 64 atoms whose images lie 10.0 Å apart. There, at one mean-value k-point, away from Γ, VASP relaxed six defect structures with PBEsol, and then, with r²SCAN, the best at each charge that the defect held. A relaxation stops, often at its first step in the second functional, once it is predicted to gain under 4 meV more in the first or 8 meV in the second, and that gain is counted. One that runs out of steps may have up to 50 meV left. The size correction (after Kumagai and Oba) uses a static permittivity of 7.6 to 8.5 by axis.", "Only its likeliest places were calculated, so a lower one may have been missed.", "The remaining notes are on the crystal's structure and ground state.", "The gap of an oxide of Zn, Cd, In or tetravalent Sn in r²SCAN is often half the real one."], "caution": "Some of these results are doubtful; see the notes after them.", "structure": {"cell": {"a": 6.486, "b": 5.617, "c": 5.187}, "sites": [["Mg", "2a", 0, 0.1659, 0], ["Zn", "2a", 0, 0.8307, 0.4997], ["Zn", "4b", 0.2499, 0.3342, 0.5], ["O", "2a", 0, 0.1657, 0.6195], ["O", "2a", 0, 0.8339, 0.1175], ["O", "4b", 0.2487, 0.3326, 0.1178]], "relaxed_in": "r²SCAN", "starting_structure": "a calculated one from the Alexandria database"}, "values": {"stable_charges": null, "transition_levels": null}, "ground_state": {"method": "r²SCAN", "program": "our DFT code", "energy_above_hull_meV_per_atom": 24, "magnetic_order": "none"}, "notes_on_the_results": {"notes": ["VASP then ran DD-RSH-CAM on two of the defect's structures and on the perfect cell, with the atoms held. Those are the states that were stable in r²SCAN or might become so, and the hybrid hasn't tested any other charge. The valence-band top is the perfect cell's highest level, moved by r²SCAN's step from its k-point to the true top, and the gap of 4.9 eV is DD-RSH-CAM's by our DFT code. DD-RSH-CAM's share of exact exchange falls from 100% at short range to 26% at long range, which is the inverse of the crystal's electronic permittivity, and is half way between at 0.3 Å.", "Its levels in DD-RSH-CAM aren't settled, since at a charge of +1 a carrier has a wide orbital, which in so small a cell gains up to 0.5 eV too much by exchange with itself.", "Counting from the valence-band top, the study from r²SCAN's energies, in HSE06's gap of 3.2 eV, has (+2/+1) shallow, about 0.23 eV from the conduction-band bottom by a hydrogen-like model; (+1/0) shallow, about 0.058 eV from the conduction-band bottom by a hydrogen-like model.", "These further numbers aren't settled. By DD-RSH-CAM's own states, at +2 and +1, (+2/+1) lies 0.63 eV below the conduction-band bottom. The energy of so spread an electron depends on the cell. At its one k-point, the perfect crystal's lowest empty level lies 0.83 eV above the conduction-band bottom, and the electron gains up to 0.52 eV by exchange with itself."]}, "run_times": {"this_property": ["Our DFT code, r²SCAN DFPT permittivity and Born charges with their ground state (16 atoms, 96 k-points, further k-points of its own for the field's response): 46 s on 16 vCPUs (AMD EPYC).", "Our DFT code, RPA@r²SCAN dielectric matrix at one q-point with its ground state (16 atoms, 2 k-points, 788 empty bands, 150 eV screening cutoff): 11 s on 16 vCPUs (AMD EPYC).", "Our DFT code, DD-RSH-CAM single point (16 atoms, 54 k-points): 63 s on 16 vCPUs (AMD EPYC).", "Our DFT code, DD-RSH-CAM's screened stand-in single point with band energies (16 atoms, 54 k-points, bands at 1 k-point): 64 s on 16 vCPUs (AMD EPYC).", "Our DFT code, r²SCAN single point (16 atoms, 48 k-points): 11 s on 4 vCPUs (AMD EPYC).", "Our DFT code, HSE06 single point with band energies (16 atoms, 54 k-points, bands at 1 k-point): 48 s on 16 vCPUs (AMD EPYC).", "Our DFT code, r²SCAN single point with band energies (16 atoms, 108 k-points, bands at 4 k-points): 14 s on 4 vCPUs (AMD EPYC).", "Our DFT code, r²SCAN DFPT Γ-point phonons, permittivity and Born charges with their ground state (16 atoms, 96 k-points, further k-points of its own for the field's response): 77 s on 16 vCPUs (AMD EPYC).", "pydefect, finite-size charge corrections, 7 runs: 2 to 3 s each on 4 vCPUs, summing to 17 s.", "Its runs, timed or not, include those on the perfect crystal, and the semilocal search for the defect's structures."]}}